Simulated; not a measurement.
{"film": "amorphous In–Ga oxide (In:Ga = 3:1)", "defect": "one H in an oxygen vacancy", "method": "Plane-wave PAW DFT in VASP 6.6.1, with the potentials In_d, Ga_d_GW, Zn, O and H, at 450 eV, in a periodic amorphous cell of about 72 metal atoms, made self-consistent at the one k-point (¼, ¼, ¼). Each run begins with a rough one in PBEsol, which in a charged cell gives a BRMIX warning, as it starts from neutral atoms. Every run is a single point at a structure that r²SCAN relaxed in our DFT code, in a cell that a learned potential had quenched. A defect's structure is a minimum from a search about one site. It needn't be the lowest there, nor its charge the stable one. The cell has one defect for about 100 O, and a uniform background cancels any charge. Its O are matched to the perfect film's by the least movement, which also names any vacant site, and a distance from the defect is from the nearest of that site and its H. r²SCAN and LAK are meta-GGAs, and HSE06 is a screened hybrid. A shift is a core electron's binding energy, as XPS sees it, less its element's mean in the perfect cell. An initial-state shift has no hole, and is that of the depth of r²SCAN's 1s level, for the metals too. A shift with the hole comes from the cost in total energy of taking an electron from one atom's O 1s, In 3d, Ga 2p or Zn 2p shell and out of the cell, while the valence electrons relax, without spin, and the atoms and the other core electrons are held. That cost less the 1s level's depth is set against its mean over eight O, or two atoms of that metal, drawn at random from the perfect cell, and the difference is added to the initial-state shift. A defect's cell is aligned with the perfect one on the levels of the half of the atoms that lie furthest from the defect. The atoms described are any hydroxyl's O, the nearest metal to any H on metal and, where electrons are trapped, the nearby metal or pair of metals whose spheres gain most s electrons in r²SCAN. Beside an H, those must also match the metals that hold the electrons in our DFT code. If that leaves no O or no metal, the most changed one is added, which is that within 4 Å whose 1s level the defect moves most, up or down. In, Ga and Zn count as bonded to O within 2.65, 2.35 and 2.5 Å, and to H within 2.45, 2.2 and 2.25, and H to O within 1.3.", "film's_making": "The film is modelled by 8 cubic, periodic and stoichiometric cells of 180 atoms, with no surface and no hydrogen of their own. A learned potential cooled each from a melt, at 10 K/ps from 1,900 to 700 K, at no pressure. r²SCAN relaxed the cells to zero pressure, though a cube keeps a shear stress of about 1 GPa, and aged them: it put a vacancy (neutral, and +2) or a proton at each O, or a hydride beside each metal atom, relaxed, undid that and relaxed again, and kept any form that was over 0.04 eV lower with no O–O or metal–metal bond. A wider search can still find lower ones. A sputtered or ALD film isn't made so, and its structure may differ.", "known_errors": "An initial-state shift can have the wrong sign beside a defect: in our first 450 or so defects, r²SCAN's hole added 0.4 to 1.0 eV at a hydroxyl, and took 0.3 to 1.0 eV from a metal with trapped electrons, 0.2 ± 0.1 from a hydride's metal and 0.1 ± 0.2 from an O beside a vacancy. Beside a charged defect that was alone, with no free carriers, the shifts would be roughly 0.2 eV higher for each positive charge and lower for each negative one, which can be 100% of them, and that isn't added. The few drawn atoms leave the zero of the shifts with a hole unsure by about 0.04 eV, or 8% of a shift of 0.5 eV. In five defects' cells, a cutoff of 600 eV or four k-points moved r²SCAN's shifts by at most 0.01 eV, or 2% of their mean size. Between gases, such shifts were within about 5% of those of PySCF with all electrons, though each metal had only two or three gases. No larger cell was tried, and no second code has repeated a film.", "lab_check": "Against hydroxyls' measured O 1s shifts in eight crystalline hydroxides and oxyhydroxides, r²SCAN's were 14% (0.16 eV) off on average, mostly too small, which passes our bar of 25%. LAK's and HSE06's were 12% off. In amorphous InGaZnO₄, ZnGa₂O₄ and ZnAl₂O₄, seven separations of O 1s from a metal's line, less the same in that metal's own oxide, were 92% (0.23 eV) off in r²SCAN, which misses that bar, though the sources themselves scatter by 0.1 to 0.3 eV. The shifts of metal–metal bonds in GaSe and InSe had the right sign and were 33% too small, but are too few for a test. No shift at a vacancy or a hydride was checked.", "series": "XPS shifts: single H atoms in oxygen vacancies in amorphous In–Ga oxide (In:Ga = 3:1)", "cell": {"name": "cell 8, site 176", "atoms_with_no_defect": "In54 Ga18 O108", "side_Å": 13.25, "film's_density_g/cm³": 6.51}, "charge": "+1", "hydrogen_is": "H on metal", "metals_about_the_vacant_site_in_the_perfect_film": "In4", "atoms_within_4_Å_of_the_defect_or_described_below,_by_their_numbers_in_this_cell,_xyz_in_Å": "the vacant site: -0.01 0.42 0.12; H 179: 0.00 0.00 0.00; In 14: -1.07 -1.34 0.92; In 8: 1.13 0.04 -1.91; In 6: 1.72 2.14 1.00; In 32: -1.84 1.55 1.83; O 133: 2.12 -1.51 -0.96; O 174: 2.72 0.92 -0.45; O 141: -2.22 2.23 -0.10; O 118: 0.52 3.21 -0.35; Ga 66: -0.95 2.71 -1.39; O 151: -0.34 1.43 -2.58; O 173: 0.23 2.11 2.49; O 146: -2.80 -0.24 0.89; O 138: -0.98 -0.27 2.85; O 172: 2.35 0.27 1.97; O 73: -1.05 -2.69 -0.88; O 158: 0.29 -2.96 1.28; Ga 59: 3.21 -0.79 0.47; In 27: 0.93 0.15 3.45; In 53: 1.09 -3.26 -0.73; O 147: 0.03 -1.25 -3.35; O 164: -3.10 0.20 -2.50", "atoms": [{"line": "O 1s of atom 174", "is": "the most changed O within 4 Å", "neighbours_(and_how_many_O_each_metal_has)": "Ga at 1.84 Å (5 O), Ga at 2.01 Å (6 O), In at 2.14 Å (5 O), In at 2.33 Å (5 O)", "from_the_defect_Å": 2.84, "in_the_perfect_film": "Ga at 1.82 Å (5 O), Ga at 1.96 Å (6 O), In at 2.13 Å (6 O), In at 2.38 Å (6 O)", "moved_from_there_Å": 0.09, "initial-state_shift_in_r²SCAN_eV": 0.34, "of_which_the_change_from_the_perfect_film_eV": 0.33, "shift_with_the_hole_eV": {"r²SCAN": 0.51, "LAK": 0.5, "HSE06": 0.52}}, {"line": "In 3d of atom 14", "is": "the nearest metal to an H on metal", "neighbours": "O at 2.05, 2.15, 2.21, 2.25 and 2.32 Å; H at 1.94 Å; nearest metal In at 3.01 Å", "from_the_defect_Å": 1.94, "in_the_perfect_film": "O at 2.09, 2.13, 2.16, 2.20, 2.23 and 2.38 Å; nearest metal In at 3.02 Å", "moved_from_there_Å": 0.08, "initial-state_shift_in_r²SCAN_eV": 0.09, "of_which_the_change_from_the_perfect_film_eV": 0.24, "shift_with_the_hole_eV": {"r²SCAN": -0.06, "LAK": -0.07, "HSE06": -0.07}}], "other_atoms_within_4_Å": {"columns": "the atom (and its neighbours), its distance from the defect in Å, its initial-state shift in r²SCAN, and the change in that from the perfect film, in eV", "rows": ["In 8 (5 O and 1 H, was 6 O) 2.21 0.29 0.32", "In 6 (5 O, was 6 O) 2.59 0.11 0.46", "In 32 (6 O, was 7 O) 2.74 -0.01 -0.14", "O 133 (In2Ga) 2.78 -0.09 0.16", "O 141 (In3Ga) 2.86 0.14 -0.24", "O 118 (In2Ga) 2.87 0.41 0.14", "Ga 66 (4 O) 2.90 0.14 -0.03", "O 151 (In3Ga) 2.91 0.30 0.13", "O 173 (In3Ga) 2.91 0.28 0.17", "O 146 (In3, was In3Ga) 2.95 -0.59 -0.14", "O 138 (In4) 2.98 0.18 0.04", "O 172 (In3Ga) 3.00 0.05 0.26", "O 73 (In4) 3.02 0.14 0.00", "O 158 (In4) 3.24 0.15 0.07", "Ga 59 (6 O) 3.34 0.00 0.14", "In 27 (5 O) 3.46 -0.32 0.04", "In 53 (6 O) 3.52 0.09 0.06", "O 147 (In4) 3.57 0.27 0.00", "O 164 (In4) 3.99 -0.43 -0.04"]}, "initial-state_shifts_in_r²SCAN_of_the_cell's_107_O": {"mean_change_from_the_perfect_film_of_the_13_within_4_Å_eV": 0.07, "greatest_eV": {"here": 0.65, "at_the_same_sites_in_the_perfect_film": 0.66}, "number_over_+0.8_eV": {"here": 0, "at_the_same_sites_in_the_perfect_film": 0}}, "rough_addition_to_the_shifts_beside_the_defect_if_it_were_alone,_with_no_background_or_free_carriers,_as_a_point_charge_in_the_film's_calculated_static_permittivity_eV": 0.17, "mean_seconds_for_one_hole_on_16_vCPUs,_with_the_last_two_starting_from_r²SCAN's_orbitals": {"the start in PBEsol": 290, "r²SCAN": 414, "LAK": 527, "HSE06": 2428}, "run_times": ["r²SCAN ground state, with core levels and field gradients, in VASP, 2 runs (180 atoms): 496 to 795 s each on 16 vCPUs (AMD EPYC, Intel Xeon).", "single points with a core hole in r²SCAN, then LAK, then HSE06, in VASP, 2 runs (180 atoms): 3,391 to 3,932 s each on 16 vCPUs (AMD EPYC, Intel Xeon).", "LAK ground state, with core levels and field gradients, in VASP (180 atoms): 1,237 s on 16 vCPUs (AMD EPYC).", "HSE06 ground state, with core levels and field gradients, in VASP (180 atoms): 3,578 s on 16 vCPUs (AMD EPYC)."]}